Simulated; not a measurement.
{"formula": "In2Se2S", "space_group": "C2/m", "property": "self-trapping of a carrier as a small polaron", "of": {"carrier": "electron"}, "method": {"name": "r²SCAN+rVV10 supercell at one k-point, searched from several distortions in PBEsol, with the carrier's self-interaction avoided by taking its energy from an orbital of the distorted, neutral cell and its forces from a run with a twentieth of it, and corrected for the cell's size", "program": "VASP 6.6.1, with our DFT code for the permittivities, and pydefect 0.10.1 for the correction", "known_error": "In 34 cases in oxides and halides, of which only three were free holes, it agreed with measurement on whether a carrier traps itself."}, "notes": ["A starting distortion around a single atom was calculated for In, and for no other element.", "Only a few of the crystal's bonds and sites were distorted, so a trap elsewhere isn't ruled out.", "The remaining notes are on the crystal's structure and ground state.", "The gap in r²SCAN+rVV10 is typically 20 to 30% too narrow, by our tests."], "caution": "Some of these results are doubtful; see the notes after them.", "values": {"trapping_energy_eV": 0.0}, "structure": {"cell": {"a": 20.118, "b": 3.967, "c": 6.797, "beta": 88.14}, "sites": [["In", "4i", 0.1189, 0, 0.4444], ["In", "4i", 0.3357, 0, -0.0011], ["Se", "4i", 0.1009, 0, 0.8141], ["Se", "4i", 0.4396, 0, 0.7226], ["S", "4i", 0.2209, 0, 0.2099]], "relaxed_in": "r²SCAN+rVV10", "starting_structure": "a calculated one from the Alexandria database"}, "ground_state": {"method": "r²SCAN+rVV10", "program": "our DFT code", "energy_above_hull_meV_per_atom": 45, "magnetic_order": "none"}, "notes_on_the_results": {"notes": ["The perfect crystal gains by a distortion that a defect or a carrier set off in another calculation, so it is probably unstable at 0 K, and these numbers are for the undistorted form.", "The supercell has 50 atoms, and its images lie 10.4 Å apart. In that cell, at one mean-value k-point, away from Γ, VASP relaxed three starting distortions with PBEsol, and then with r²SCAN+rVV10 the two lowest that stayed localised. In r²SCAN+rVV10, at that k-point, the undistorted cell's lowest empty orbital is 61% on In, 27% on Se and 12% on S, counting only what lies within spheres about the atoms, which would miss much of it if it is s-like.", "No self-trapped electron was found. Held on a single In (one with 3 S and 3 Se neighbours), it costs 0.31 eV more than a free electron at the conduction-band bottom, and is on the verge of spreading out. So the trapping energy is given as 0. A large polaron, wider than the cell, isn't ruled out.", "The remaining notes are on the crystal's structure and ground state.", "The crystal's relaxation moved far from the starting structure."]}, "run_times": {"this_property": ["Our DFT code, r²SCAN single point, 2 runs (10 atoms): 8 s (36 k-points) and 16 s (144 k-points) on 4 vCPUs (AMD EPYC).", "Our DFT code, r²SCAN single point with band energies (10 atoms, 36 k-points, bands at 99 k-points): 9 s on 16 vCPUs (AMD EPYC).", "Our DFT code, r²SCAN single point with band energies, 2 runs (10 atoms, 36 k-points): 8 s (bands at 15 k-points) and 17 s (bands at 59 k-points) on 4 vCPUs (AMD EPYC).", "Our DFT code, r²SCAN DFPT Γ-point phonons, permittivity and Born charges with their ground state (10 atoms, 60 k-points, 240-point k-mesh for the density and further k-points of its own for the field's response): 96 s on 16 vCPUs (Intel Xeon).", "pydefect, finite-size charge corrections, 4 runs: 3 to 7 s each on 4 vCPUs (AMD EPYC), summing to 20 s."]}}